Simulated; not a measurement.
{"formula": "K3Pu2O5F2", "space_group": "I4/mmm", "property": "magnetic ground state among collinear orders", "method": {"name": "r²SCAN", "program": "dft", "known_error": "On compounds of Ce, Yb and the actinides in our tests, it told rightly whether a magnet has a net moment or is an antiferromagnet in 29 of 41, and gave moments to 30 of 43 that have no magnetic order."}, "notes": ["The moments are spins alone, and a site's is that within a sphere whose radius is about 0.4 of its atom's shortest bond.", "The values with spin–orbit coupling rest on a further run, with no atom moved and the spins started along c. All the others leave it out. A small change in an actinide's spin doesn't show that the coupling matters little.", "A partly filled 5f shell has several states in r²SCAN, and a calculation can end in one that is up to 0.1 eV per atom above the lowest, with another gap and another ranking of the magnetic orders.", "The moments on plutonium are the spins alone, without the orbital moment, which opposes the spin and is usually as large or larger. The real moments on plutonium, and their order, may be quite different, or they may vanish.", "The fillings of the 5f orbitals in these states weren't compared, so some of the difference between them may not be a coupling of the spins.", "r²SCAN can give a metal moments that are too large, or that the real one lacks, and can choose the wrong order."], "caution": "Some of these results are doubtful; see the notes after them.", "structure": {"cell": {"a": 4.272, "c": 22.457}, "sites": [["K", "2a", 0, 0, 0], ["K", "4e", 0, 0, 0.1864], ["Pu", "4e", 0, 0, 0.4048], ["O", "2b", 0, 0, 0.5], ["O", "8g", 0, 0.5, 0.0996], ["F", "4e", 0, 0, 0.3023]], "relaxed_in": "r²SCAN", "starting_structure": "a calculated one from the Alexandria database"}, "values": {"magnetic_order": "antiferromagnetic", "kind_of_order_is_decided_in_this_method": true, "net_moment_μB_per_formula_unit": 0.0, "site_moments_μB": {"Pu": [3.17, -3.17]}, "with_spin_orbit": {"sizes_of_spin_moments_μB": {"Pu": 2.99}}, "without_it_on_the_same_k_points": {"sizes_of_spin_moments_μB": {"Pu": 3.17}}, "list_of_orders": [{"order": "the ground state's order (spins opposed in all of the Pu–Pu pairs at 4.26 Å, all at 4.29 Å and half at 7.62 Å)", "energy_meV_per_magnetic_atom": -46}, {"order": "spins opposed in all of the Pu–Pu pairs at 4.26 Å, none at 4.29 Å and half at 7.62 Å", "energy_meV_per_magnetic_atom": -13.9}, {"order": "spins opposed in half of the Pu–Pu pairs at 4.26 Å, none at 4.29 Å and half at 7.62 Å", "energy_meV_per_magnetic_atom": -8.8}, {"order": "spins opposed in none of the Pu–Pu pairs at 4.26 Å, none at 4.29 Å and all at 7.62 Å", "energy_meV_per_magnetic_atom": -0.1}, {"order": "parallel spins", "energy_meV_per_magnetic_atom": 0}]}, "ground_state": {"method": "r²SCAN", "program": "dft", "energy_above_hull_meV_per_atom": 101}, "notes_on_the_results": {"notes": ["By their coarse meshes of k-points, the list's energies can be several meV off.", "Spins are opposed in all of the Pu–Pu pairs at 4.27 Å and in none at 6.04 Å. The pairs that O bridges at over 140° are Pu–O–Pu at 4.27 Å (175 to 180°), all opposed.", "This is the lowest state found from eight collinear starts. The list's distances and energies, per Pu, are from rougher runs with fewer k-points, on the structure relaxed from parallel spins. With the two compared states relaxed and with the full k-points, this state lies 49 meV per Pu below parallel spins. The list leaves out further states, from +5.2 up.", "r²SCAN puts the filled 5f levels of plutonium too high and the empty ones too low, which can close a gap. Such salts are usually insulators, so the real crystal may well have a gap."]}}